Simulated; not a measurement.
{"formula": "FrNiCoF6", "space_group": "Imma", "property": "a calculation that gave no result", "of": {"calculation": "magnetocrystalline anisotropy", "settings": {"functional": "r2SCAN", "self-consistent": false}}, "method": {"name": "magnetocrystalline anisotropy, for the crystal as relaxed in r²SCAN+U (U = 2.4 eV on Ni and 2.3 eV on Co)", "program": "dft"}, "notes": ["The remaining notes are on the crystal's structure and ground state.", "Nearly all the compounds of Fr from which the hull is built are copies of like elements' compounds, so a missing competing phase is likelier than usual.", "In our tests on five chlorides and bromides, the gap in r²SCAN with a U was up to 1.5 eV too narrow. We have tested no fluoride, whose gap may be several eV too narrow.", "r²SCAN+U can choose the wrong magnetic order, or give one to a crystal that really has none."], "structure": {"cell": {"a": 7.336, "b": 7.313, "c": 10.282}, "sites": [["Fr", "4e", 0, 0.25, 0.6295], ["Ni", "4a", 0, 0, 0], ["Co", "4c", 0.25, 0.25, 0.25], ["F", "4e", 0, 0.25, 0.3183], ["F", "4e", 0, 0.25, 0.9296], ["F", "16j", 0.1956, 0.0619, 0.1292]], "relaxed_in": "r²SCAN+U (U = 2.4 eV on Ni and 2.3 eV on Co)", "starting_structure": "a guess, made by putting other elements into another crystal's structure, with its cell estimated from like compounds, by learned potentials and a fit to DFT's volumes"}, "ground_state": {"method": "r²SCAN+U", "program": "dft", "energy_above_hull_meV_per_atom": 0, "magnetic_order": "ferrimagnetic"}, "notes_on_the_results": {"notes": ["The anisotropy is not settled, since the spins' response to spin–orbit coupling comes out unstable. An unstable response may be the method's fault, or the calculated collinear order may be no minimum."]}, "run_times": {"this_calculation": ["r²SCAN single point with force-theorem magnetic anisotropy, stopped by an error, 3 runs (18 atoms, 45 k-points, spin-polarised): 49 to 82 s each on 16 vCPUs (Intel Xeon), summing to 3.1 min."]}}